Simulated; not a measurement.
{"formula": "C14H12CuN4O4", "space_group": "P2_1/c", "property": "Bader charges", "method": {"name": "r²SCAN+rVV10, with Bader's analysis of the density", "program": "our DFT code", "known_error": "In our tests on over 100 crystals, our DFT code's and VASP's mean charges of an element differed by 0.01 e in the median, and by about 0.3 e at most, in perchlorates, where our DFT code's match a calculation with all the electrons."}, "notes": ["Sites are numbered by element in the order of the structure's list, and are given only where an element's atoms differ by 0.05 e or more.", "A Bader charge is not an oxidation state: in a salt it's usually smaller, and in an alloy it also counts how the atoms share the space.", "Our own script averages the atoms' charges, and gives any maximum of the density on a bond between two like atoms of a non-metal or metalloid to those atoms.", "The remaining notes are on the crystal's structure and ground state.", "r²SCAN binds monovalent Cu in oxides too weakly against divalent Cu and the metal, by about 0.1 eV for each Cu atom in our test against measurement. So it makes Cu₂O unstable against CuO and Cu, though the real one is stable.", "Without a U, the gap in r²SCAN+rVV10 of a compound with moments on an open d shell can be several times too narrow.", "r²SCAN+rVV10 can choose the wrong magnetic order, or give one to a crystal that really has none."], "caution": "The crystal's structure or ground state is in some doubt; see the notes after the results.", "structure": {"cell": {"a": 8, "b": 10.231, "c": 8.489, "beta": 107.49}, "sites": [["Cu", "2a", 0, 0, 0], ["C", "4e", 0.0422, 0.2421, 0.9134], ["C", "4e", 0.2291, 0.5019, 0.2867], ["C", "4e", 0.3206, 0.0026, 0.4769], ["C", "4e", 0.3266, 0.6417, 0.4854], ["C", "4e", 0.384, 0.0369, 0.3478], ["C", "4e", 0.4346, 0.6502, 0.3883], ["C", "4e", 0.4365, 0.5329, 0.1286], ["O", "4e", 0.0525, 0.6457, 0.6567], ["O", "4e", 0.1402, 0.2436, 0.0575], ["N", "4e", 0.1997, 0.5489, 0.4212], ["N", "4e", 0.3696, 0.5618, 0.2615], ["H", "4e", 0.0321, 0.1717, 0.3327], ["H", "4e", 0.1596, 0.0769, 0.7097], ["H", "4e", 0.1808, -0.0004, 0.4579], ["H", "4e", 0.2947, 0.0652, 0.2294], ["H", "4e", 0.3301, 0.6944, 0.596], ["H", "4e", 0.451, 0.2092, 0.103]], "relaxed_in": "r²SCAN+rVV10", "starting_structure": "a measured one from the Crystallography Open Database"}, "values": {"mean_charges_e": {"Cu": 1.15, "C": 0.56, "O": -1.24, "N": -1.34, "H": 0.12}, "charges_of_unlike_sites_e": {"C1": 1.7, "C2": 1.03, "C3": 0.03, "C4": 0.44, "C5": 0.01, "C6": 0.34, "C7": 0.33, "O1": -1.21, "O2": -1.27, "N1": -1.3, "N2": -1.38, "H1": 0.05, "H2": 0.2, "H3": 0.07, "H4": 0.11, "H5": 0.11, "H6": 0.16}, "mean_basin_volumes_Å3": {"Cu": 11.1, "C": 9.7, "O": 16.6, "N": 11.8, "H": 5.7}}, "ground_state": {"method": "r²SCAN+rVV10", "program": "our DFT code", "energy_above_hull_meV_per_atom": 240, "magnetic_order": "ferromagnetic", "kind_of_order_is_decided_in_this_method": false}, "notes_on_the_results": {"notes": ["The remaining notes are on the crystal's structure and ground state.", "The magnetic order is undecided, since the lowest states are too close to rank with confidence."]}, "run_times": {"this_property": ["Our DFT code, r²SCAN+rVV10 single point with Bader charges (70 atoms, 60 k-points, spin-polarised): 1.8 min on 16 vCPUs (AMD EPYC)."]}}